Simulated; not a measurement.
{"formula": "Gd2Mo2O7", "space_group": "I4_1/a", "property": "a calculation that gave no result", "of": {"calculation": "a slab", "settings": {"faces": 3, "most_electrons": 3000, "hybrid_electrons": 1200, "states": true, "thickness": 12, "hybrid": true}, "face": "(1 0 1)"}, "method": {"name": "a slab, for the crystal as relaxed in r²SCAN+U (U = 2.7 eV on Mo)", "program": "dft"}, "notes": ["The remaining notes are on the crystal's structure and ground state.", "The gap in r²SCAN+U may be too narrow, but a U on Mo or W can also open a gap in a crystal that is really a metal.", "r²SCAN+U can choose the wrong magnetic order, or give one to a crystal that really has none.", "With a U, an order of the d orbitals can distort a crystal far more than it really does."], "structure": {"origin_choice": 2, "cell": {"a": 7.346, "c": 10.361}, "sites": [["Gd", "8c", 0, 0, 0], ["Mo", "8d", 0, 0, 0.5], ["O", "4a", 0, 0.25, 0.125], ["O", "8e", 0, 0.25, 0.4153], ["O", "16f", 0.2086, 0.0366, 0.6328]], "relaxed_in": "r²SCAN+U (U = 2.7 eV on Mo)", "starting_structure": "a calculated one from the Materials Project"}, "ground_state": {"method": "r²SCAN+U", "program": "dft", "energy_above_hull_meV_per_atom": 0, "magnetic_order": "ferromagnetic"}, "notes_on_the_results": {"notes": ["The slab of (1 0 1) gave no values. A run needed more time or memory than it was given.", "The remaining notes are on the crystal's structure and ground state.", "The crystal's relaxation began in space group Fd-3m with 22 atoms in the primitive cell, and didn't keep that symmetry."]}, "run_times": {"this_calculation": ["The learned potential PET-OMat, first guess at the structure, which DFT may not use (22 atoms): 8 s on 4 vCPUs (Intel Xeon).", "The learned potential PET-OMat, screening and relaxations of candidate slabs, 4 runs: from 80 s (at most 96 atoms, 1 face) to 4.6 min (at most 96 atoms, 8 faces) on 16 vCPUs (Intel Xeon), summing to 10 min.", "r²SCAN+U single point, with its SCF unconverged (66 atoms, 16 k-points, spin-polarised, cell with vacuum): 2.7 h on 16 vCPUs (AMD EPYC).", "r²SCAN+U single point, with its SCF unconverged (110 atoms, 12 k-points, spin-polarised, cell with vacuum): 4.9 h on 32 vCPUs (AMD EPYC).", "r²SCAN+U single point, unfinished, 2 runs (spin-polarised, cell with vacuum): 5.0 h (66 atoms, 16 k-points) and 5.0 h (110 atoms, 12 k-points) on 32 vCPUs (AMD EPYC).", "r²SCAN+U relaxation in a fixed cell, 2 runs (spin-polarised): 17 min (22 atoms, 120 k-points, 9 steps) and 73 min (66 atoms, 9 k-points, cell with vacuum, 13 steps) on 16 vCPUs (AMD EPYC).", "r²SCAN+U relaxation in a fixed cell (110 atoms, 9 k-points, spin-polarised, cell with vacuum, 13 steps): 1.8 h on 32 vCPUs (AMD EPYC).", "r²SCAN+U single point, 4 runs (spin-polarised): from 58 s (22 atoms, 120 k-points) to 11 min (66 atoms, 12 k-points, cell with vacuum) on 16 vCPUs (AMD EPYC), summing to 19 min.", "r²SCAN+U single point, 4 runs (spin-polarised): from 4.3 min (22 atoms, 864 k-points) to 3.8 h (110 atoms, 12 k-points, cell with vacuum) on 32 vCPUs, summing to 7.0 h.", "r²SCAN+U single point with band energies (110 atoms, 12 k-points, bands at 17 k-points, spin-polarised, cell with vacuum): 57 min on 32 vCPUs (Intel Xeon).", "r²SCAN+U single point with band energies, 2 runs (22 atoms, bands at 1 k-point, spin-polarised): 44 s (3×3×3 k-mesh) and 81 s (4×4×4 k-mesh) on 4 vCPUs (AMD EPYC).", "HSE06 single point with band energies, 2 runs (22 atoms, 3×3×3 k-mesh, bands at 2 k-points, spin-polarised): 2.3 to 3.6 min each on 16 vCPUs (AMD EPYC).", "PBEsol+U single point, 2 runs (22 atoms, 2×2×2 k-mesh, spin-polarised): 15 to 22 s each on 4 vCPUs (Intel Xeon).", "PBEsol+U search for the lowest filling of the orbitals (22 atoms, 2×2×2 k-mesh, spin-polarised, light settings): 61 s on 4 vCPUs (AMD EPYC).", "HSE06 single point (66 atoms, 6 k-points, spin-polarised, cell with vacuum): 1.7 h on 32 vCPUs (AMD EPYC).", "r²SCAN+U single point, out of memory (110 atoms, 12 k-points, spin-polarised, cell with vacuum): 18 s on 32 vCPUs (AMD EPYC).", "Together these used 922 vCPU-hours."]}}